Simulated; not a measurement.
{"formula": "ZrNbTe4", "space_group": "C2/m", "property": "orbital make-up of the electronic states", "method": {"name": "r²SCAN+rVV10, with Löwdin's projections of the states", "program": "our DFT code", "known_error": "In our tests on 61 crystals, our DFT code and VASP agreed within 0.05 eV on a centre and 1 point on a share nine times in ten, but another choice of orbitals often changes a share by 10 to 60% of itself, and typically moves a centre by 0.1 eV, or by 0.3 for an early metal's d and 0.7 for a metal's p."}, "notes": ["Our DFT code projects the states on free atoms' orbitals, made orthogonal by Löwdin's method, and our own script averages over energy, so counts and shares are approximate.", "A shell's centre is the mean energy of the middle 80% of its filled states, over all its element's atoms, and its marks are the means around their 10% and 90% points. Its count includes its share of the bonds, so a formally empty shell has one too.", "Energies are from the Fermi level, and states are counted down to −17 eV. A shell may have gaps between its marks, so its centre is a mean and needn't be a level. Weight in a distant band can pull a mark far out, and the centre too.", "Densities of states are of both spins, and are converged to about 5%, except beside narrow peaks and in dips. Those at the Fermi level are averaged over about 0.1 eV, so beside a steep edge they take in its tail.", "The rest of the states lies in shells that aren't named, such as most elements' outer s, or in no orbital, as between the atoms. Most metals' empty p shells aren't projected on, so their neighbours' counts and shares take in part of that weight.", "These states are calculated without spin–orbit coupling, which would split Te 5p."], "structure": {"cell": {"a": 15.107, "b": 3.826, "c": 6.633, "beta": 115.82}, "sites": [["Zr", "2a", 0, 0, 0], ["Nb", "2d", 0, 0.5, 0.5], ["Te", "4i", 0.1315, 0, 0.791], ["Te", "4i", 0.3665, 0, 0.6943]], "relaxed_in": "r²SCAN+rVV10", "starting_structure": "a calculated one, made by putting other elements into a structure from the Materials Project or the Crystallography Open Database and relaxing it with the learned potential PET-OMat"}, "values": {"filled_shells": {"Zr 4d": {"electrons_per_atom": 3.0, "centre_eV": -2.79, "lower_mark_eV": null, "upper_mark_eV": -0.8}, "Nb 4d": {"electrons_per_atom": 4.2, "centre_eV": -2.71, "lower_mark_eV": null, "upper_mark_eV": -0.4}, "Te 5s": {"electrons_per_atom": 1.8, "centre_eV": -11.35, "lower_mark_eV": -12.1, "upper_mark_eV": -8.2}, "Te 5p": {"electrons_per_atom": 4.2, "centre_eV": -2.99, "lower_mark_eV": -4.7, "upper_mark_eV": -1.2}}, "states_at_the_fermi_level_per_eV_per_atom": 0.54, "mean_states_per_eV_per_atom_in_ranges_from_the_fermi_level": {"−1.5 to 0 eV": 0.45, "−0.3 to 0 eV": 0.45, "0 to 0.3 eV": 0.66, "0 to 1.5 eV": 0.64}, "shares_at_the_fermi_level_percent": {"Nb 4d": 46, "Te 5p": 29, "Zr 4d": 21, "Te 5s": 1, "the rest": 3}, "states_at_the_fermi_level_per_eV_per_atom_of_its_element": {"Zr 4d": 0.67, "Nb 4d": 1.48, "Te 5s": 0.01, "Te 5p": 0.23}}, "ground_state": {"method": "r²SCAN+rVV10", "program": "our DFT code", "energy_above_hull_meV_per_atom": 47, "magnetic_order": "none"}, "notes_on_the_results": {"notes": ["Part of Zr 4d lies far down, among the s bands, which pull its lower mark down to −7.6 eV, so that isn't given as a value.", "Part of Nb 4d lies far down, among the s bands, which pull its lower mark down to −6.8 eV, so that isn't given as a value.", "Within 1.5 eV of the Fermi level the density of states, per eV and atom and averaged over about 0.1 eV, is highest (0.89) at +1.25 eV. It stays above half of that from +0.78 to +1.48 eV. Within 1.5 eV of the Fermi level it is lowest (0.29) at −0.65 eV."]}, "run_times": {"this_property": ["Our DFT code, r²SCAN+rVV10 single point with density of states (6 atoms, 600 k-points, 3,564-point k-mesh for the density of states): 49 s on 16 vCPUs (AMD EPYC)."]}}